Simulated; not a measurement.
{"formula": "Ag2HgGeTeS3", "space_group": "Cm", "property": "Seebeck coefficient against doping and temperature", "of": {"carriers": "electrons"}, "method": {"name": "Boltzmann equation at a constant relaxation time, on HSE06's bands with spin–orbit coupling, as our own script fitted them to its levels and r²SCAN's", "program": "The DFT code and BoltzTraP2 26.3.1", "known_error": "In our tests on 16 doped crystals with gaps under 1 eV in r²SCAN, it missed 66 measured coefficients by 20 μV/K in the median, and nine in ten by under 70."}, "notes": ["BoltzTraP2 interpolated the bands from 455 k-points that symmetry leaves distinct, and misses further points near the edges by about 1 meV.", "Each mass is that of one parabolic band with as many electrons and the same conductivity or Seebeck coefficient. Those are of the electrons alone, and count the undoped crystal's own among them.", "The values without an axis are for grains of all orientations side by side. In so low a symmetry the axes are the conductivity's principal ones, which are found anew at each doping and temperature.", "While one sign of carrier conducts, the coefficient depends on how the relaxation time changes with energy, and not on its length. The second set of values has scattering in proportion to the density of states, which in doped crystals missed measurements by more, nearly always falling short, and sometimes had the wrong sign.", "Doping only moves the Fermi level in the static crystal's bands, which is crude at 10²¹ per cm³. Phonon drag and polarons are left out, and whether the crystal can be so doped or so heated isn't calculated.", "The remaining notes are on the crystal's structure and ground state.", "r²SCAN+rVV10 puts Cu's and Ag's filled d levels too high, so such a compound's gap is typically 0.6 to 1.1 eV too narrow, and can close."], "caution": "Some of these results are doubtful; see the notes after them.", "values": {"net_doping_per_cm3": [1e+18, 1e+19, 1e+20, 1e+21], "seebeck_coefficient_microvolt_per_K": {"300 K": [-252, -93, -27, null], "600 K": [-343, -162, -56, null], "900 K": [-372, -214, -90, null]}, "seebeck_coefficient_with_scattering_by_density_of_states_microvolt_per_K": {"300 K": [-204, -56, -5, null], "600 K": [-286, -108, -10, null], "900 K": [-328, -150, -18, null]}, "seebeck_coefficient_by_axis_microvolt_per_K": {"best conducting": {"300 K": [-250, -94, -28, null], "600 K": [-344, -164, -58, null], "900 K": [-388, -217, -92, null]}, "second": {"300 K": [-254, -93, -27, null], "600 K": [-344, -163, -58, null], "900 K": [-347, -216, -95, null]}, "third": {"300 K": [-251, -91, -24, null], "600 K": [-340, -159, -50, null], "900 K": [-384, -209, -82, null]}}, "conductivity_over_relaxation_time_1e18_per_ohm_m_s": {"300 K": [0.17, 1.6, 11, null], "600 K": [0.16, 1.5, 11, null], "900 K": [0.16, 1.4, 11, null]}, "conductivity_over_relaxation_time_by_axis_1e18_per_ohm_m_s": {"best conducting": {"300 K": [0.19, 1.7, 13, null], "600 K": [0.17, 1.7, 12, null], "900 K": [0.18, 1.5, 12, null]}, "second": {"300 K": [0.17, 1.6, 11, null], "600 K": [0.16, 1.5, 11, null], "900 K": [0.17, 1.4, 11, null]}, "third": {"300 K": [0.16, 1.5, 9.3, null], "600 K": [0.14, 1.4, 9.1, null], "900 K": [0.14, 1.2, 8.7, null]}}, "undoped_seebeck_coefficient_microvolt_per_K": {"600 K": -419, "900 K": -281}, "undoped_seebeck_coefficient_with_scattering_by_density_of_states_microvolt_per_K": {"600 K": -654, "900 K": -427}, "undoped_seebeck_coefficient_by_axis_microvolt_per_K": {"best conducting": {"600 K": -164, "900 K": -92}, "second": {"600 K": -561, "900 K": -395}, "third": {"600 K": -634, "900 K": -434}}, "undoped_conductivity_over_relaxation_time_1e18_per_ohm_m_s": {"600 K": 0.0024, "900 K": 0.057}, "undoped_conductivity_over_relaxation_time_by_axis_1e18_per_ohm_m_s": {"best conducting": {"600 K": 0.0029, "900 K": 0.07}, "second": {"600 K": 0.0024, "900 K": 0.056}, "third": {"600 K": 0.0019, "900 K": 0.045}}, "undoped_carriers_of_each_sign_per_cm3": {"600 K": 1.2e+16, "900 K": 3.2e+17}, "fermi_level_above_the_conduction_band_bottom_eV": {"300 K": [-0.01, 0.1, 0.4, null], "600 K": [-0.08, 0.08, 0.39, null], "900 K": [-0.16, 0.03, 0.37, null]}, "conductivity_mass_in_electron_masses": {"300 K": [0.16, 0.17, 0.25, null], "600 K": [0.18, 0.19, 0.26, null], "900 K": [0.19, 0.2, 0.27, null]}, "seebeck_mass_in_electron_masses": {"300 K": [0.15, 0.15, 0.19, null], "600 K": [0.15, 0.16, 0.2, null], "900 K": [0.16, 0.17, 0.23, null]}, "highest_power_factor_over_relaxation_time_1e10_W_per_m_K2_s": {"300 K": 1.5, "600 K": 4.2, "900 K": 12}, "doping_at_that_power_factor_per_cm3": {"300 K": 5e+18, "600 K": 2e+20, "900 K": 2e+20}, "seebeck_coefficient_at_that_power_factor_microvolt_per_K": {"300 K": -130, "600 K": -52, "900 K": -83}, "with_a_coefficient_of_at_least_100_microvolt_per_K": {"highest_power_factor_over_relaxation_time_1e10_W_per_m_K2_s": {"600 K": 4.1, "900 K": 8.1}, "doping_at_that_power_factor_per_cm3": {"600 K": 2e+19, "900 K": 7e+19}, "seebeck_coefficient_at_that_power_factor_microvolt_per_K": {"600 K": -134, "900 K": -100}}, "gap_of_these_bands_eV": 0.8}, "structure": {"cell": {"a": 8.299, "b": 7.956, "c": 7.139, "beta": 124.1}, "sites": [["Ag", "4b", 0, 0.1998, 0], ["Hg", "2a", 0.4423, 0, 0.477], ["Ge", "2a", 0.9406, 0, 0.4612], ["Te", "2a", 0.3139, 0, 0.7557], ["S", "2a", 0.8216, 0, 0.6726], ["S", "4b", 0.3535, 0.2756, 0.2332]], "relaxed_in": "r²SCAN+rVV10", "starting_structure": "a calculated one from the Open Quantum Materials Database"}, "ground_state": {"method": "r²SCAN+rVV10", "program": "dft", "energy_above_hull_meV_per_atom": 41, "magnetic_order": "none"}, "notes_on_the_results": {"notes": ["The bands are r²SCAN's, corrected by a fit to HSE06's own levels at 40 k-points. Near the edges the fit misses a point that is left out of it by about 3 meV, on average.", "The bands have a gap of 0.80 eV, against a gap of 0.27 eV in r²SCAN with spin–orbit coupling. HSE06 was made self-consistent on a thin k-mesh, which can widen a narrow gap by about 0.05 eV.", "Within 0.3 eV of their bottom, the conduction bands have minima at Γ (one valley).", "The undoped crystal's own electrons and holes change the coefficient by 10 μV/K or more up to 10¹⁸ per cm³ at 900 K, and the second set's often at heavier doping and lower temperature too. Those values hang on the gap, and on giving electrons and holes the same relaxation time.", "The undoped values hang on the gap, and the coefficient above all on the assumption that electrons and holes have the same relaxation time. At 600 K they hold only for a perfect crystal, since a real one's defects can outnumber so few carriers. At 300 K the gap is too wide for the sums to give them.", "A null Seebeck coefficient at one doping is where the Fermi level would lie over 0.5 eV beyond the gap, which wasn't calculated.", "The highest power factor is sought among the dopings of 10¹⁷ to 10²¹ per cm³ that give the coefficient the carriers' own sign, and leave the Fermi level within 0.5 eV of the gap. At 600 and 900 K it is still rising at one of those limits. At 600 and 900 K its coefficient is under 100 μV/K in size, so the carriers' own conduction of heat would leave a poor thermoelectric."]}, "run_times": {"this_property": ["r²SCAN single point, 2 runs (8 atoms): 12 s (60 k-points) and 14 s (200 k-points) on 4 vCPUs.", "r²SCAN single point with band energies (8 atoms, 128 k-points, bands at 173 k-points): 14 s on 16 vCPUs (AMD EPYC).", "r²SCAN single point with band energies (8 atoms, 128 k-points, bands at 31 k-points): 16 s on 4 vCPUs (Intel Xeon 6975P-C).", "r²SCAN+SOC single point with band energies, 9 runs (8 atoms, 100 k-points): from 17 s (bands at 10 k-points) to 46 s (bands at 90 k-points) on 16 vCPUs (AMD EPYC), summing to 5.0 min.", "Gaussian-process model of a hybrid's correction to the bands, 3 runs: 2 to 3 s each on 4 vCPUs (AMD EPYC), summing to 7 s.", "HSE06+SOC single point with band energies, 2 runs (8 atoms, 3×3×3 k-mesh, light settings): 2.8 min (bands at 12 k-points) and 3.7 min (bands at 18 k-points) on 16 vCPUs (AMD EPYC).", "BoltzTraP2, band interpolation and Boltzmann transport (8 atoms, 8 bands, 455 irreducible k-points): 23 s on 4 vCPUs (AMD EPYC).", "BoltzTraP2, band interpolation and search for valleys (8 atoms, 8 bands, 455 irreducible k-points): 20 s on 4 vCPUs (AMD EPYC).", "Together these used 3.2 vCPU-hours."]}}